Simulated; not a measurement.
{"formula": "CsIrZnH6", "space_group": "P312", "property": "relaxed structure and formation energy", "method": {"name": "r²SCAN", "program": "dft", "known_error": "On compounds other than oxides and halides in our tests, it missed measured formation enthalpies by 0.06 eV per atom and volumes by 1.6% on average. Its competing phases and elements may have used any of our builds. Put on one zero, their energies agreed within 0.13 meV per atom in nine of ten, but about one magnetic run in fifty ended in another state."}, "notes": ["A learned potential took the relaxation's first steps, and DFT finished it. No distortion of lower symmetry was looked for, except any that an order of spins or orbitals brings, so the crystal may be unstable against one.", "The values with spin–orbit coupling rest on a further run, with no atom moved. All the others leave it out.", "The hull is built from a list of measured and predicted phases of these elements, in the same method. Most of those were relaxed by a learned potential and then loosely by DFT, which in a few left the potential's cell as it was.", "In our tests the cohesive energies of 22 transition metals missed by 0.4 eV per atom on average, and a compound carries its elements' errors in proportion.", "The formation energy leaves out zero-point energy, which matters with so much hydrogen.", "The formation energy is relative to bcc Cs, fcc Ir, hcp Zn and H₂ molecules.", "Our list of phases has no other structure of this formula, so none was compared.", "The gap in r²SCAN is typically 20 to 30% too narrow, by our tests.", "With spin–orbit coupling a gap in r²SCAN is usually too narrow, so it needn't be nearer the real one than the gap without."], "values": {"formation_energy_eV_per_atom": -0.284, "energy_above_hull_meV_per_atom": 0, "cohesive_energy_eV_per_atom": 2.87, "band_gap_eV": 3.14, "gap_is_direct": false, "least_direct_gap_eV": 3.32, "density_g_per_cm3": 5.42, "volume_Å3_per_atom": 13.51, "magnetic_order": "none", "formation_energy_with_spin_orbit_eV_per_atom": -0.283, "band_gap_with_spin_orbit_eV": 2.97, "least_direct_gap_with_spin_orbit_eV": 3.15, "dimensions_of_bonding": 3, "is_polar": false, "nearest_neighbours_Å": {"Ir–H": 1.66, "Zn–H": 1.96, "Cs–H": 2.81}, "neighbours": {"Cs": "6 H at 2.81 Å", "Ir": "6 H at 1.66 Å and 3 Zn at 2.67 Å [IrH₆ octahedron, angles 88 to 94°]", "Zn": "6 H at 1.96 Å and 3 Ir at 2.67 Å [ZnH₆ octahedron, angles 77 to 97°]", "H": "1 Ir at 1.66 Å, 1 Zn at 1.96 Å and 1 Cs at 2.81 Å"}, "lowest_mixture_of_other_formulas": [{"formula": "Cs2IrH7", "space_group": "Cm", "share_of_atoms": 0.556, "formation_energy_eV_per_atom": -0.376, "structure_is_from": "our own calculations"}, {"formula": "H2", "share_of_atoms": 0.278}, {"formula": "Ir4Zn9", "space_group": "I4/mmm", "share_of_atoms": 0.144, "formation_energy_eV_per_atom": -0.305, "structure_is_from": "our own calculations"}, {"formula": "IrZn", "space_group": "C2/m", "share_of_atoms": 0.022, "formation_energy_eV_per_atom": -0.24, "structure_is_from": "OQMD"}], "energy_above_that_mixture_meV_per_atom": -26}, "structure": {"cell": {"a": 4.621, "c": 6.574}, "sites": [["Cs", "1a", 0, 0, 0], ["Ir", "1d", "1/3", "2/3", 0.5], ["Zn", "1f", "2/3", "1/3", 0.5], ["H", "6l", 0.0505, 0.3732, 0.3488]], "relaxed_in": "r²SCAN", "before_relaxation": {"source": "a calculated one from the Alexandria database", "space_group": "P312", "cell": {"a": 4.642, "c": 6.547}, "sites": [["Cs", "1a", 0, 0, 0], ["Ir", "1d", "1/3", "2/3", 0.5], ["Zn", "1f", "2/3", "1/3", 0.5], ["H", "6l", 0.0527, 0.3717, 0.3458]]}}, "notes_on_the_results": {"notes": ["Through its 6 H, Ir shares edges with 3 Zn. Through its 6 H, Zn shares edges with 3 Ir. That count leaves out Cs.", "The relaxed crystal is itself among the listed phases, one from Alexandria.", "No moments survive from a start with parallel spins.", "The band gap is indirect, from a point near k = (0, 0, 0.3) to a point near k = (0.33, 0.33, 0.21). The least direct gap lies at a point near k = (0, 0, 0.08). Here k is in the reciprocal axes of the conventional cell."]}, "run_times": {"relaxation_and_ground_state": ["The learned potential PET-MAD, first guess at the structure, which DFT may not use (9 atoms): 18 s on 4 vCPUs (AMD EPYC).", "r²SCAN single point, 3 runs (9 atoms): from 9 s (48 k-points) to 13 s (384 k-points) on 4 vCPUs (Intel Xeon), summing to 32 s.", "r²SCAN relaxation (9 atoms, 81 k-points, 5 steps): 13 s on 4 vCPUs (Intel Xeon).", "r²SCAN single point with band energies, 3 runs (9 atoms, 81 k-points): from 10 s (bands at 71 k-points) to 15 s (bands at 39 k-points) on 4 vCPUs (Intel Xeon), summing to 35 s.", "r²SCAN+SOC single point with band energies (9 atoms, 48 k-points, bands at 11 k-points): 18 s on 4 vCPUs (Intel Xeon).", "r²SCAN+SOC single point with band energies (9 atoms, 48 k-points, with a search for the band edges over many further k-points): 8 s on 16 vCPUs (AMD EPYC).", "Together these used 9.9 vCPU-minutes."]}}